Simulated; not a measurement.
{"formula": "Zr2IrGe2", "space_group": "P4/mbm", "property": "orbital make-up of the electronic states", "method": {"name": "r²SCAN, with Löwdin's projections of the states", "program": "our DFT code", "known_error": "In our tests on 61 crystals, our DFT code and VASP agreed within 0.05 eV on a centre and 1 point on a share nine times in ten, but another choice of orbitals often changes a share by 10 to 60% of itself, and typically moves a centre by 0.1 eV, or by 0.3 for an early metal's d and 0.7 for a metal's p."}, "notes": ["Our DFT code projects the states on free atoms' orbitals, made orthogonal by Löwdin's method, and our own script averages over energy, so counts and shares are approximate.", "A shell's centre is the mean energy of the middle 80% of its filled states, over all its element's atoms, and its marks are the means around their 10% and 90% points. Its count includes its share of the bonds, so a formally empty shell has one too.", "Energies are from the Fermi level, and states are counted down to −12 eV, or −17 for Zr 4d, Ge 4s and Ge 4p. A shell may have gaps between its marks, so its centre is a mean and needn't be a level. Weight in a distant band can pull a mark far out, and the centre too.", "Densities of states are of both spins, and are converged to about 5%, except beside narrow peaks and in dips. Those at the Fermi level are averaged over about 0.1 eV, so beside a steep edge they take in its tail.", "The rest of the states lies in shells that aren't named, such as most elements' outer s, or in no orbital, as between the atoms. Most metals' empty p shells aren't projected on, so their neighbours' counts and shares take in part of that weight.", "These states are calculated without spin–orbit coupling, which would split Ir 5d."], "values": {"filled_shells": {"Zr 4d": {"electrons_per_atom": 3.1, "centre_eV": -2.62, "lower_mark_eV": -6.7, "upper_mark_eV": -0.6}, "Ir 5d": {"electrons_per_atom": 8.0, "centre_eV": -3.37, "lower_mark_eV": -5.5, "upper_mark_eV": -1.6}, "Ge 4s": {"electrons_per_atom": 1.3, "centre_eV": -10.05, "lower_mark_eV": -11.9, "upper_mark_eV": -5.9}, "Ge 4p": {"electrons_per_atom": 2.9, "centre_eV": -4.21, "lower_mark_eV": -7.4, "upper_mark_eV": -2.0}}, "states_at_the_fermi_level_per_eV_per_atom": 0.6, "mean_states_per_eV_per_atom_in_ranges_from_the_fermi_level": {"−1.5 to 0 eV": 0.42, "−0.3 to 0 eV": 0.43, "0 to 0.3 eV": 0.42, "0 to 1.5 eV": 0.61}, "shares_at_the_fermi_level_percent": {"Zr 4d": 67, "Ir 5d": 20, "Ge 4p": 7, "Ge 4s": 1, "the rest": 5}, "states_at_the_fermi_level_per_eV_per_atom_of_its_element": {"Zr 4d": 1.01, "Ir 5d": 0.61, "Ge 4s": 0.021, "Ge 4p": 0.099}}, "structure": {"cell": {"a": 6.4, "c": 4.277}, "sites": [["Zr", "4g", 0.169, 0.669, 0], ["Ir", "2b", 0, 0, 0.5], ["Ge", "4h", 0.3625, 0.8625, 0.5]], "relaxed_in": "r²SCAN", "starting_structure": "a calculated one from the Alexandria database"}, "ground_state": {"method": "r²SCAN", "program": "our DFT code", "energy_above_hull_meV_per_atom": 42, "magnetic_order": "none"}, "notes_on_the_results": {"notes": ["Within 1.5 eV of the Fermi level the density of states, per eV and atom and averaged over about 0.1 eV, is highest (0.96) at +1.45 eV. Within 1.5 eV of the Fermi level it is lowest (0.17) at −0.45 eV."]}, "run_times": {"this_property": ["Our DFT code, r²SCAN single point with density of states (10 atoms, 288 k-points, 1,815-point k-mesh for the density of states): 20 s on 16 vCPUs (Intel Xeon)."]}}